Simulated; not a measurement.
{"formula": "FrPdIO6", "space_group": "P312", "property": "relaxed structure and formation energy", "method": {"name": "r²SCAN", "program": "dft", "known_error": "On oxides and halides in our tests, it missed measured formation enthalpies by 0.07 eV per atom and volumes by 1% on average."}, "notes": ["A learned potential took the relaxation's first steps, and DFT finished it. No distortion of lower symmetry was looked for, except any that an order of spins or orbitals brings, so the crystal may be unstable against one.", "The values with spin–orbit coupling rest on a further run, with no atom moved. All the others leave it out.", "The hull is built from a list of measured and predicted phases of these elements, in the same method. Most of those were relaxed by a learned potential and then loosely by DFT, which in a few left the potential's cell as it was.", "Our list of phases has no other structure of this formula, so none was compared.", "Nearly all the compounds of Fr from which the hull is built are copies of like elements' compounds, so a missing competing phase is likelier than usual.", "Francium has no stable isotope, so this crystal is radioactive.", "In our tests on compounds of Rh, Ir, Pd, Pt or Au with oxygen or a halogen, the gap in r²SCAN was typically 30 to 50% narrower than HSE06's, which may itself be too wide."], "values": {"formation_energy_eV_per_atom": -0.705, "energy_above_hull_meV_per_atom": 0, "band_gap_eV": 2.01, "gap_is_direct": true, "least_direct_gap_eV": 2.01, "density_g_per_cm3": 5.65, "volume_Å3_per_atom": 18.03, "magnetic_order": "none", "formation_energy_with_spin_orbit_eV_per_atom": -0.698, "band_gap_with_spin_orbit_eV": 1.96, "least_direct_gap_with_spin_orbit_eV": 1.96, "dimensions_of_bonding": 3, "is_polar": false, "nearest_neighbours_Å": {"I–O": 1.9, "Pd–O": 2.01, "Fr–O": 3.11}, "neighbours": {"Fr": "6 O at 3.11 Å [6 more O at 4.06 Å]", "Pd": "6 O at 2.01 Å [PdO₆ octahedron, angles 78 to 95°]", "I": "6 O at 1.90 Å [IO₆ octahedron, angles 83 to 95°]", "O": "1 I at 1.90 Å, 1 Pd at 2.01 Å (I–O–Pd 99°) and 1 Fr at 3.11 Å"}, "lowest_mixture_of_other_formulas": [{"formula": "FrIO3", "space_group": "R3m", "share_of_atoms": 0.556, "formation_energy_eV_per_atom": -0.983, "structure_is_by_analogy": true}, {"formula": "PdO2", "space_group": "Pnnm", "share_of_atoms": 0.333, "formation_energy_eV_per_atom": -0.449, "structure_is_by_analogy": true}, {"formula": "O2", "space_group": "C2/m", "share_of_atoms": 0.111, "formation_energy_eV_per_atom": -0.028, "structure_is_from": "the Materials Project"}], "energy_above_that_mixture_meV_per_atom": -6}, "structure": {"cell": {"a": 5.161, "c": 7.033}, "sites": [["Fr", "1a", 0, 0, 0], ["Pd", "1d", "1/3", "2/3", 0.5], ["I", "1f", "2/3", "1/3", 0.5], ["O", "6l", 0.3793, 0.0153, 0.6529]], "relaxed_in": "r²SCAN", "before_relaxation": {"source": "a guess, made by putting other elements into another crystal's structure, with its cell estimated from like compounds, by learned potentials and a fit to DFT's volumes", "space_group": "P312", "cell": {"a": 5.244, "c": 6.832}, "sites": [["Fr", "1a", 0, 0, 0], ["Pd", "1d", "1/3", "2/3", 0.5], ["I", "1f", "2/3", "1/3", 0.5], ["O", "6l", 0.3812, 0.014, 0.66]]}}, "notes_on_the_results": {"notes": ["Through its 6 O, Pd shares edges with 3 I. Through its 6 O, I shares edges with 3 Pd. That count leaves out Fr.", "The formation energy is relative to bcc Fr (a calculated form, as the solid has never been made), fcc Pd (ferromagnetic in r²SCAN, unlike the real metal; the moments lower that metal by about 10 meV per Pd atom), solid I₂ and O₂ molecules.", "The relaxed crystal is itself among the listed phases, one built by analogy with a form of CsPdIO₆.", "No moments survive from a start with parallel spins.", "The band gap is direct, at a point near k = (0.33, 0.33, 0.02). The valence bands are as high at a point near k = (0.66, −0.32, 0.13), to within 0.01 eV. Here k is in the reciprocal axes of the conventional cell."]}, "run_times": {"relaxation_and_ground_state": ["The learned potential PET-MAD, first guess at the structure, which DFT may not use (9 atoms): 15 s on 4 vCPUs (AMD EPYC).", "r²SCAN single point, 3 runs (9 atoms): from 12 s (48 k-points) to 43 s (81 k-points, spin-polarised) on 4 vCPUs (Intel Xeon), summing to 91 s.", "r²SCAN relaxation (9 atoms, 81 k-points, 6 steps): 61 s on 4 vCPUs (Intel Xeon).", "r²SCAN single point with band energies, 3 runs (9 atoms, 81 k-points): from 21 s (bands at 25 k-points) to 39 s (bands at 52 k-points) on 4 vCPUs (Intel Xeon), summing to 98 s.", "r²SCAN+SOC single point with band energies (9 atoms, 48 k-points, bands at 12 k-points): 80 s on 4 vCPUs (Intel Xeon).", "Together these used 23 vCPU-minutes."]}}